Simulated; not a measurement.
{"formula": "Cs2PbNp2Se6", "space_group": "C2/m", "property": "relaxed structure and formation energy", "method": {"name": "r²SCAN+rVV10", "program": "dft", "known_error": "On compounds of Pa to Cm in our tests, with or without rVV10, it missed over 50 measured formation enthalpies by 0.07 to 0.08 eV per atom and 147 volumes by 2.2% on average. Its competing phases and elements may have used any of our builds. Put on one zero, their energies agreed within 0.13 meV per atom in nine of ten, but about one magnetic run in fifty ended in another state."}, "notes": ["A learned potential took the relaxation's first steps, and DFT finished it. No distortion of lower symmetry was looked for, except any that an order of spins or orbitals brings, so the crystal may be unstable against one.", "The hull is built from a list of measured and predicted phases of these elements, in the same method. Most of those were relaxed by a learned potential and then loosely by DFT, which in a few left the potential's cell as it was.", "In our tests the cohesive energies of Th to Cm missed by up to 1 eV per atom.", "Without spin–orbit coupling, which lowers free atoms of Tl, Pb, Bi and Po, the cohesive energy is too high.", "A label such as Se1 counts that element's sites, in the structure's order.", "The formation energy is relative to bcc Cs, fcc Pb, α-Np and trigonal Se.", "Our list of phases has no other structure of this formula, so none was compared.", "A partly filled 5f shell has several states in r²SCAN, and a calculation can end in one that is up to 0.1 eV per atom above the lowest, with another gap and another ranking of the magnetic orders.", "The moments on neptunium are the spins alone, without the orbital moment, which opposes the spin and is usually as large or larger. The real moments on neptunium, and their order, may be quite different, or they may vanish.", "Neptunium has no stable isotope, so this crystal is radioactive.", "r²SCAN+rVV10 can choose the wrong magnetic order, or give one to a crystal that really has none."], "values": {"formation_energy_eV_per_atom": -1.472, "energy_above_hull_meV_per_atom": 0, "cohesive_energy_eV_per_atom": 4.26, "band_gap_eV": 0.89, "gap_is_direct": true, "least_direct_gap_eV": 0.89, "density_g_per_cm3": 5.98, "volume_Å3_per_atom": 35.88, "magnetic_order": "antiferromagnetic", "kind_of_order_is_decided_in_this_method": true, "net_moment_μB_per_formula_unit": 0.0, "dimensions_of_bonding": 3, "is_polar": false, "nearest_neighbours_Å": {"Np–Se": 2.84, "Pb–Se": 3.07, "Cs–Se": 3.59}, "neighbours": {"Cs": "6 Se (2 at 3.59, 2 at 3.60 and 2 at 3.64 Å)", "Pb": "6 Se (4 at 3.07 and 2 at 3.08 Å) [PbSe₆ octahedron, angles 83 to 97°]", "Np": "6 Se at 2.84 Å [NpSe₆ octahedron, angles 83 to 93°]", "Se1": "2 Np at 2.84 Å, 1 Pb at 3.08 Å and 2 Cs at 3.64 Å", "Se2": "2 Np at 2.84 Å, 1 Pb at 3.07 Å and 2 Cs at 3.59 and 3.60 Å"}, "lowest_mixture_of_other_formulas": [{"formula": "CsNpSe2", "space_group": "P6_3/mmc", "share_of_atoms": 0.436, "formation_energy_eV_per_atom": -1.803, "structure_is_from": "Alexandria"}, {"formula": "CsNp2Se5", "space_group": "Cmcm", "share_of_atoms": 0.291, "formation_energy_eV_per_atom": -1.565, "structure_is_by_analogy": true}, {"formula": "PbSe", "space_group": "Fm-3m", "share_of_atoms": 0.182, "formation_energy_eV_per_atom": -0.669, "structure_is_from": "the Materials Project"}, {"formula": "Cs2Se3", "space_group": "Cmc2_1", "share_of_atoms": 0.091, "formation_energy_eV_per_atom": -1.013, "structure_is_from": "the Materials Project"}], "energy_above_that_mixture_meV_per_atom": -16}, "structure": {"cell": {"a": 7.349, "b": 12.794, "c": 8.69, "beta": 104.97}, "sites": [["Cs", "4g", 0, 0.1574, 0], ["Pb", "2c", 0, 0, 0.5], ["Np", "4h", 0, 0.334, 0.5], ["Se", "4i", 0.3028, 0, 0.312], ["Se", "8j", 0.2351, 0.1794, 0.6858]], "relaxed_in": "r²SCAN+rVV10", "before_relaxation": {"source": "a calculated one from the Alexandria database", "space_group": "C2/m", "cell": {"a": 7.375, "b": 12.89, "c": 8.793, "beta": 104.9}, "sites": [["Cs", "4g", 0, 0.1586, 0], ["Pb", "2c", 0, 0, 0.5], ["Np", "4h", 0, 0.3342, 0.5], ["Se", "4i", 0.3058, 0, 0.315], ["Se", "8j", 0.2349, 0.1807, 0.6825]]}}, "notes_on_the_results": {"notes": ["Through its 6 Se, Pb shares edges with 6 Np. Through its 6 Se, Np shares edges with 3 Pb and 3 Np. That count leaves out Cs.", "Its gap is called direct or indirect in the zone of the magnetic cell, which is 4 times as large as the crystal's primitive cell and folds its bands. r²SCAN puts the filled 5f levels of neptunium too high and the empty ones too low, so the real gap may be much wider than r²SCAN's. The calculation leaves out spin–orbit coupling, which may narrow or close its gap. In our tests on 186 insulators with lead, it took 0.3 eV off the gap in the median, and up to 1.4.", "A further run with spin–orbit coupling didn't finish."]}, "run_times": {"relaxation_and_ground_state": ["The learned potential PET-OMat, first guess at the structure, which DFT may not use (11 atoms): 8 s on 4 vCPUs (AMD EPYC).", "r²SCAN+rVV10 single point (11 atoms, 3×3×3 k-mesh, spin-polarised): 4.2 min on 4 vCPUs (Intel Xeon).", "r²SCAN+rVV10 single point, 18 runs (spin-polarised): from 37 s (11 atoms, 144 k-points, light settings) to 14 min (44 atoms, 40 k-points, light settings) on 16 vCPUs (Intel Xeon), summing to 82 min.", "r²SCAN+rVV10 single point (22 atoms, 72 k-points, spin-polarised, light settings): 11 min on 32 vCPUs (Intel Xeon).", "r²SCAN+rVV10 relaxation, 7 runs (spin-polarised): from 3.2 min (22 atoms, 54 k-points, 2 steps) to 58 min (44 atoms, 12 k-points, 7 steps) on 16 vCPUs, summing to 1.9 h.", "r²SCAN+rVV10 relaxation, 2 runs (22 atoms, spin-polarised): 6.3 min (54 k-points, 2 steps) and 11 min (30 k-points, 6 steps) on 32 vCPUs (Intel Xeon).", "r²SCAN+rVV10 single point with band energies, 5 runs (44 atoms, spin-polarised): from 13 min (8 k-points, bands at 13 k-points) to 37 min (30 k-points, bands at 70 k-points) on 16 vCPUs (Intel Xeon), summing to 2.2 h.", "r²SCAN+rVV10+SOC single point with band energies, unfinished (44 atoms, 8 k-points, bands at 13 k-points): 5.0 h on 16 vCPUs (Intel Xeon).", "Together these used 183 vCPU-hours."]}}